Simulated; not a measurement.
{"formula": "RbH2PO4", "space_group": "I-42d", "property": "relaxed structure and ground state", "method": {"name": "B3LYP", "program": "dft", "in_general": "The crystal is relaxed with density functional theory in a plane-wave PAW code, using B3LYP, a hybrid functional that was fitted to molecules, with a fifth of exact exchange, with spin. DFT starts from a learned potential's guess (PET-MAD or PET-OMat) where that lies near the starting structure, and from the starting structure too where the guess goes far. A few collinear magnetic orders are tried wherever a moment survives, and the relaxation keeps the starting symmetry unless such an order lowers it. All this is at 0 K, for perfectly ordered crystals, without zero-point energy, spin–orbit coupling, a Hubbard U or long-range dispersion forces. Here r²SCAN relaxes each crystal first and searches its magnetic orders. B3LYP then relaxes it again on a coarser k-mesh, and its energy is corrected to the usual mesh by the change that r²SCAN shows between the two. In HSE06, where we tested it, that leaves an error of about 2 meV per atom in an insulator, and up to 20 in a metal. Where both functionals give a crystal no moments and a gap of over 0.15 eV, and r²SCAN shows that the coarser mesh displaces its structure, that is corrected in the same way.", "caveats": ["In the real crystal, the H of each of the shortest hydrogen bonds lies in one of two places at random. Here it lies midway between them."]}, "values": {"volume_Å3_per_atom": 13.68, "density_g_per_cm3": 2.77, "formation_energy_eV_per_atom": -1.898, "band_gap_eV": 7.31, "least_direct_gap_eV": 7.32, "magnetic_order": "none"}, "structure": {"cell": {"a": 7.69, "c": 7.403}, "sites": [["Rb", "4a", 0, 0, 0], ["H", "8d", 0.3691, 0.25, 0.125], ["P", "4b", 0, 0, 0.5], ["O", "16e", 0.0941, 0.6354, 0.8694]], "relaxed_in": "B3LYP", "starting_structure": "a calculated one from the Materials Project", "before_relaxation": {"space_group": "I-42d", "cell": {"a": 7.63, "c": 7.481}, "sites": [["Rb", "4a", 0, 0, 0], ["H", "8d", 0.3651, 0.25, 0.125], ["P", "4b", 0, 0, 0.5], ["O", "16e", 0.0918, 0.6406, 0.8681]]}}, "notes_on_the_results": {"notes": ["Relaxed RbH₂PO₄: space group I-42d, 16 atoms in the primitive cell, 13.68 Å³ per atom, 2.77 g/cm³", "Neighbours: Rb has 8 O (4 at 3.05 and 4 at 3.09 Å). H has 2 O at 1.20 Å (177° apart). P has 4 O at 1.55 Å. O has 1 H at 1.20 Å, 1 P at 1.55 Å and 2 Rb at 3.05 and 3.09 Å.", "Formation energy: −1.898 eV per atom, from bcc Rb (space group Im-3m), H₂ molecules, black P (space group Cmce; measured enthalpies start from red P or else from white P, which lies higher) and O₂ molecules.", "Magnetism: no moments.", "r²SCAN had relaxed the crystal to 13.00 Å³ per atom.", "Band gap (B3LYP): 7.31 eV, indirect, from a point near k = (0.25, 0.25, 0) to Γ. At their nearest, the two edges' k-points lie 0.29 Å⁻¹ apart. The least direct gap is 7.32 eV, at Γ. On this structure r²SCAN's gap is 5.96 eV, and its least direct gap is 5.98 eV. Here k is in the reciprocal axes of the conventional cell."]}, "run_times": {"this_calculation": ["The learned potential PET-MAD, first guess at the structure, which DFT may not use (16 atoms): 11 s on 4 vCPUs (AMD EPYC).", "r²SCAN single point, 4 runs (16 atoms): from 4 s (3×3×3 k-mesh) to 17 s (192 k-points) on 4 vCPUs, summing to 46 s.", "r²SCAN relaxation (16 atoms, 45 k-points, 5 steps): 31 s on 4 vCPUs (Intel Xeon).", "B3LYP relaxation (16 atoms, 3×3×3 k-mesh, 5 steps): 3.2 min on 16 vCPUs (Intel Xeon).", "r²SCAN single point with band energies, 2 runs (16 atoms, 45 k-points): 8 s (bands at 10 k-points) and 17 s (bands at 36 k-points) on 4 vCPUs (Intel Xeon).", "B3LYP single point with band energies (16 atoms, 3×3×3 k-mesh, bands at 1 k-point): 11 s on 16 vCPUs (AMD EPYC).", "Together these used 61 vCPU-minutes."]}}